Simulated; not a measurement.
{"formula": "Ge2SiS4", "space_group": "P2_1/c", "property": "point defect", "of": {"defect": "interstitial H"}, "method": {"name": "r²SCAN+rVV10 supercell at one k-point, searched from several starting structures in PBEsol, corrected for its size, and set against HSE06's band edges", "program": "VASP 6.6.1, with our DFT code for the band edges and the permittivity, and pydefect 0.10.1 for the correction", "known_error": "Hydrogen's levels were 0.07 eV from measured ones on average in eight semiconductors, though in wide gaps it came out deep where a shallow state is also seen; formation energies were 0.5 eV off for Schottky and Frenkel pairs, nearly all in halides, and a like calculation of neutral oxygen vacancies was 0.8 eV off."}, "notes": ["Charges from +1 to −1 were calculated, in a supercell of 56 atoms whose images lie 10.9 Å apart. There, at one mean-value k-point, away from Γ, VASP relaxed twelve defect structures with PBEsol, and then, with r²SCAN+rVV10, the best at each charge that the defect held. A relaxation stops, often at its first step in the second functional, once it is predicted to gain under 4 meV more in the first or 8 meV in the second, and that gain is counted. One that runs out of steps may have up to 50 meV left. The size correction (after Kumagai and Oba) uses a static permittivity of 11.1 to 12.5 by axis.", "Only its likeliest places were calculated, so a lower one may have been missed. Only the nearest neighbours are listed, so longer bonds may be left out. HSE06 often makes so wide a gap too narrow, by a few tenths of an eV or, in the widest, by over 2 eV, so levels may lie further from one edge or both than is given, and one just inside the true gap may be missed. The edges' error also passes into the formation energies of charged states, and of those with a shallow or localised carrier.", "The remaining notes are on the crystal's structure and ground state.", "The gap in r²SCAN+rVV10 is typically 20 to 30% too narrow, by our tests."], "structure": {"cell": {"a": 8.015, "b": 8.38, "c": 10.923, "beta": 117.37}, "sites": [["Ge", "4e", 0.0347, 0.1679, 0.2803], ["Ge", "4e", 0.4754, 0.747, 0.9026], ["Si", "4e", 0.1997, 0.7179, 0.5298], ["S", "4e", 0.0659, 0.1902, 0.6043], ["S", "4e", 0.1939, 0.6237, 0.7101], ["S", "4e", 0.2487, 0.5411, 0.4064], ["S", "4e", 0.4319, 0.6296, 0.0857]], "relaxed_in": "r²SCAN+rVV10", "starting_structure": "a guess, made by putting other elements into another crystal's structure, and relaxing or resizing it with learned potentials"}, "values": {"host_band_gap_eV": 3.04, "stable_charges": [1, -1], "transition_levels": [{"charges": "+1/-1", "above_valence_band_eV": 1.46, "below_conduction_band_eV": 1.58}], "formation_energy_with_fermi_level_at_valence_band_top_eV": {"+1": -0.04, "0": 1.96, "-1": 2.87}, "formation_energy_with_fermi_level_in_mid_gap_eV": 1.35, "growth_for_these_energies": {"favours_the_defect": "most", "chemical_potentials_from_elements_at_0_K_eV": {"H": -0.71}, "in_equilibrium_with": ["H₂ gas at 1000 K and 1 bar"]}}, "ground_state": {"method": "r²SCAN+rVV10", "program": "our DFT code", "energy_above_hull_meV_per_atom": 56, "magnetic_order": "none"}, "notes_on_the_results": {"notes": ["Aligned by the mean electrostatic potential, HSE06's valence-band top lies 0.28 eV below r²SCAN+rVV10's, and its conduction-band bottom 0.27 eV above r²SCAN+rVV10's, whose gap is 2.49 eV with the supercell's settings. Unless it is said below, a deep level stays put while those edges move, so its depth changes by that edge's shift.", "The level (+1/−1) takes more than one electron at once (negative U), and there the charge 0 lies 0.54 eV higher.", "At a charge of +1, it has 1 S at 1.35 Å. At a charge of −1, it has 1 Ge at 1.62 Å, and one Ge atom has moved 1.3 Å towards it.", "H₂ is taken as no richer than at 1000 K and 1 bar, and all else is at 0 K. Steam and hydrogen's other gaseous compounds are counted only as solids at 0 K, so in a crystal that hydrogen reduces easily the true formation energy is higher. With the Fermi level less than 0.04 eV above the valence-band top, or less than 0.17 eV below the conduction-band bottom, its energy is below zero, so it would form until it had pushed the Fermi level back."]}, "run_times": {"this_property": ["Our DFT code, r²SCAN single point (28 atoms, 16 k-points): 12 s on 4 vCPUs (AMD EPYC).", "Our DFT code, r²SCAN single point (28 atoms, 60 k-points): 12 s on 16 vCPUs (AMD EPYC).", "Our DFT code, r²SCAN single point with band energies, 3 runs (28 atoms, 16 k-points): from 14 s (bands at 34 k-points) to 20 s (bands at 50 k-points) on 16 vCPUs (AMD EPYC), summing to 51 s.", "Our DFT code, HSE06 single point with band energies (28 atoms, 20 k-points, bands at 3 k-points): 3.9 min on 32 vCPUs (AMD EPYC).", "Our DFT code, r²SCAN single point with band energies (28 atoms, 30 k-points, bands at 4 k-points): 8 s on 16 vCPUs (AMD EPYC).", "Our DFT code, r²SCAN DFPT Γ-point phonons, permittivity and Born charges with their ground state (28 atoms, 24 k-points, further k-points of its own for the field's response): 1.9 min on 16 vCPUs (AMD EPYC).", "pydefect, finite-size charge corrections, 15 runs: 2 to 4 s each on 4 vCPUs (AMD EPYC), summing to 33 s.", "Its runs, timed or not, include those on the perfect crystal, and any on an element, but not those behind its hull of competing phases."]}}